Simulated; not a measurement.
{"formula": "BaYbSi4N7", "space_group": "P6_3mc", "property": "a calculation that gave no result", "of": {"calculation": "harmonic phonons", "settings": {"functional": "r2SCAN", "listed": true}}, "method": {"name": "harmonic phonons, for the crystal as relaxed in r²SCAN", "program": "dft"}, "notes": ["The remaining notes are on the crystal's structure and ground state.", "r²SCAN binds trivalent Yb too weakly, by about 0.6 eV for each Yb atom beyond its usual error, and divalent YbCl₂ by 0.4, in our tests against measurement. It also puts Yb's filled 4f levels too high, which narrows the gap of a compound of divalent Yb or closes it.", "Beside the open 4f shell of trivalent Ce, Eu or Yb, the gap in r²SCAN usually opens at the 4f levels, and was 4 to 8 times too narrow in our tests on five oxides.", "r²SCAN can choose the wrong magnetic order, or give one to a crystal that really has none."], "structure": {"cell": {"a": 6.024, "c": 9.819}, "sites": [["Ba", "2b", "1/3", "2/3", 0], ["Yb", "2b", "1/3", "2/3", 0.3736], ["Si", "2a", 0, 0, 0.4508], ["Si", "6c", 0.1741, 0.8259, 0.6837], ["N", "2a", 0, 0, 0.2596], ["N", "6c", 0.1536, 0.8464, 0.5104], ["N", "6c", 0.4885, 0.5115, 0.7372]], "relaxed_in": "r²SCAN", "starting_structure": "a calculated one from the Materials Project"}, "ground_state": {"method": "r²SCAN", "program": "dft", "energy_above_hull_meV_per_atom": 0, "magnetic_order": "ferromagnetic", "kind_of_order_is_decided_in_this_method": false}, "notes_on_the_results": {"notes": ["It was stopped before it finished."]}, "run_times": {"this_calculation": ["r²SCAN single point, 13 runs (26 atoms, 192 k-points, spin-polarised): 8.6 to 11 min each on 32 vCPUs (AMD EPYC), summing to 2.1 h.", "r²SCAN single point, 3 runs (26 atoms, 192 k-points, spin-polarised): 2.5 to 33 min each on 16 vCPUs (AMD EPYC), summing to 47 min.", "r²SCAN single point, with its SCF unconverged, 139 runs (spin-polarised): from 10 min (26 atoms, 192 k-points) to 44 min (52 atoms, 96 k-points) on 16 vCPUs, summing to 66 h.", "PBEsol+U single point, 2 runs (26 atoms, 32 k-points, spin-polarised): 44 s to 1.8 min each on 4 vCPUs (AMD EPYC).", "PBEsol+U search for the lowest filling of the orbitals (26 atoms, 12 k-points, spin-polarised, light settings): 4.0 min on 4 vCPUs (AMD EPYC).", "Together these used 1141 vCPU-hours."]}}